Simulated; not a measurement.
{"formula": "BaGa2Si2O8", "space_group": "C2/c", "property": "large polarons", "method": {"name": "r²SCAN, by Fröhlich's model and Feynman's solution of it, from the band masses, the Born charges and the vibrations at Γ", "program": "dft", "known_error": "In our tests on six simple semiconductors and halides, the electrons' coupling lay within 20% of the value that follows from measurements in five (listed by Devreese, arXiv:cond-mat/0004497) and was half of it in CuCl (whose measured phonon we took from memory), and holes, edges of d or f bands and compounds of Pb, Bi or Po weren't tested."}, "notes": ["Masses are in electron masses, at the polar phonons' energy from each band edge, and α is the Fröhlich coupling. The model leaves out short-range forces, which can trap a carrier whatever its α.", "Here k is in the reciprocal vectors of the cell that is given.", "The remaining notes are on the crystal's structure and ground state.", "A real form can lie above another if it is made at high pressure or temperature. DFT can also misrank two forms, as r²SCAN puts rutile above anatase, and hcp Co above bcc.", "The gap in r²SCAN is typically 20 to 30% too narrow, by our tests."], "structure": {"cell": {"a": 13.497, "b": 13.243, "c": 8.75, "beta": 100.86}, "sites": [["Ba", "8f", 0.1861, 0.2499, 0.2157], ["Ga", "8f", 0.0762, 0.1239, 0.534], ["Ga", "8f", 0.1301, 0.434, 0.886], ["Si", "8f", 0.0766, 0.3621, 0.5204], ["Si", "8f", 0.1444, 0.0706, 0.9046], ["O", "8f", 0.0447, 0.3676, 0.9917], ["O", "8f", 0.0604, 0.1172, 0.9967], ["O", "8f", 0.1072, 0.2496, 0.4689], ["O", "8f", 0.1159, 0.4308, 0.3894], ["O", "8f", 0.1353, 0.051, 0.3984], ["O", "8f", 0.1376, 0.3838, 0.6951], ["O", "8f", 0.1425, 0.1187, 0.7341], ["O", "8f", 0.2499, 0.1159, 0.0043]], "relaxed_in": "r²SCAN", "starting_structure": "a measured one from the Crystallography Open Database"}, "values": {"electron_frohlich_coupling": 3.16, "electron_polaron_binding_meV": 149, "electron_polaron_mass_m_e": 0.92, "hole_frohlich_coupling": 18.6, "hole_polaron_binding_meV": null, "hole_polaron_mass_m_e": null, "mean_longitudinal_polar_phonon_meV": 45}, "ground_state": {"method": "r²SCAN", "program": "dft", "energy_above_hull_meV_per_atom": 10, "magnetic_order": "none"}, "notes_on_the_results": {"notes": ["ε∞ is 2.70 and ε₀ is 7.93, and 1/ε∞ − 1/ε₀, as a mean over directions, is 0.242. The longitudinal polar modes that screen most lie between 13 and 134 meV. One mean stands for them only roughly.", "Electrons, at Γ: the conductivity mass is 0.47, and α uses ⟨√m⟩² = 0.46. Summed over the polar modes, α is 3.16, and with a mean phonon of 45 meV the length √(ħ/2mω) is 13.5 Å. The polaron is bound by 149 meV, and its mass is 0.92.", "Holes, at the zone-boundary point k = (1, 0, 0): the conductivity mass is 30, and α uses ⟨√m⟩² = 16. Summed over the polar modes, α is 18.57, and with a mean phonon of 45 meV the length √(ħ/2mω) is 2.3 Å. The polaron is bound by 1770 meV, and its mass is 67000. By direction and band, the masses run from about 5.1 to 32 or more, so one mass stands for them only roughly. The polaron's binding and mass count as no value, since so strongly coupled a carrier may well trap itself and hop, which a large polaron's model doesn't describe. Many carriers would lie further from the edge than the band was followed, so the conductivity mass and the polaron's mass are rough. At Γ the valence bands are within 0.03 eV of this edge, so these carriers' values are rough.", "Each band within 0.12 eV of an edge is calculated out to 0.4 Å⁻¹ from it, and interpolated smoothly between the calculated directions. The conductivity mass is from the carriers' mean squared speed in those bands, by Boltzmann's weights. Their kT is set to two fifths of the phonons' energy, so that a parabolic band's current would be carried at that energy.", "For the coupling and the range of masses, a band is taken as a parabola in each direction, which understates α and the polaron's mass where it flattens further out. Where it doesn't reach the phonons' energy, the parabola is fitted where it comes nearest to that, and is rough. In the coupling, a split-off band counts by its Boltzmann factor at 300 K, or is left out if it's over 0.04 eV away and flat in some direction. A polaron's mass is the conductivity mass times the factor that Feynman's whole solution gives for the ellipsoid that best fits its band.", "The remaining notes are on the crystal's structure and ground state.", "The crystal lies 10 meV per atom above another structure of this formula, one built by analogy with a form of BaAl₂Si₂O₈, in space group P2_1/c."]}, "run_times": {"this_property": ["r²SCAN DFPT Γ-point phonons, permittivity and Born charges with their ground state (52 atoms, 18 k-points, further k-points of its own for the field's response): 5.2 min on 16 vCPUs (Intel Xeon).", "r²SCAN single point with band energies, 2 runs (52 atoms, 18 k-points, bands at 105 k-points): 64 to 73 s each on 16 vCPUs (AMD EPYC).", "Together these used 2.0 vCPU-hours."]}}